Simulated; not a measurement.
{"formula": "LaYZn2As2O2", "space_group": "P4mm", "property": "point defect", "of": {"defect": "As vacancy", "site": ["As", "1a", 0, 0, 0.456]}, "method": {"name": "r²SCAN supercell at one k-point, searched from several starting structures in PBEsol, corrected for its size, and set against HSE06's band edges", "program": "VASP 6.6.1, with our DFT code for the band edges and the permittivity, and pydefect 0.10.1 for the correction", "known_error": "Seven anion vacancies' levels were 0.6 eV from measured ones on average; formation energies were 0.5 eV off for Schottky and Frenkel pairs, nearly all in halides, and a like calculation of neutral oxygen vacancies was 0.8 eV off."}, "notes": ["O₂ is taken as no richer than at 1000 K and 1 bar, and all else is at 0 K.", "The remaining notes are on the crystal's structure and ground state.", "The gap in r²SCAN is typically 20 to 30% too narrow, by our tests."], "caution": "Some of these results are doubtful; see the notes after them.", "values": {"host_band_gap_eV": 1.57, "stable_charges": [1, 0, -1, -2, -3], "transition_levels": [{"charges": "+1/0", "above_valence_band_eV": 1.1, "below_conduction_band_eV": 0.47}, {"charges": "0/-1", "above_valence_band_eV": 1.17, "below_conduction_band_eV": 0.4}, {"charges": "-1/-2", "above_valence_band_eV": 1.21, "below_conduction_band_eV": 0.36}, {"charges": "-2/-3", "above_valence_band_eV": 1.35, "below_conduction_band_eV": 0.23}], "formation_energy_with_fermi_level_at_valence_band_top_eV": {"+1": 0.55, "0": 1.66, "-1": 2.83, "-2": 4.03, "-3": 5.38}, "formation_energy_with_fermi_level_in_mid_gap_eV": 1.34, "growth_for_these_energies": {"favours_the_defect": "most", "chemical_potentials_from_elements_at_0_K_eV": {"As": -0.68}, "in_equilibrium_with": ["the phases into which the crystal would decompose, in its place", "solid LaZnAsO from the Materials Project", "solid YZnAsO from the Materials Project", "solid YAs from the Materials Project", "solid LaZn₁₃ from the Materials Project", "solid Y₂O₃ from the Materials Project"]}, "opposite_growth": {"chemical_potentials_from_elements_at_0_K_eV": {"As": -0.14}, "in_equilibrium_with": ["the phases into which the crystal would decompose, in its place", "solid YZnAsO from the Materials Project", "solid YAs from the Materials Project", "solid Y₂O₃ from the Materials Project", "solid ZnAs₂ from the Materials Project"], "adds_to_formation_energy_eV": 0.54}, "unpaired_electrons": {"+1": 0, "0": 1, "-1": 0, "-2": 1, "-3": 0}, "capture_of_a_carrier": {"charge_before": 0, "captures": "hole", "zero_phonon_line_eV": 1.1, "relaxation_energy_eV": 0.31, "mean_phonon_energy_meV": 19, "huang_rhys_factor": 15.7, "classical_barrier_to_nonradiative_capture_eV": 0.52, "emission_peak_if_radiative_eV": 0.8, "emission_width_at_300_K_eV": 0.3}}, "structure": {"cell": {"a": 4.014, "c": 9.005}, "sites": [["La", "1a", 0, 0, 0], ["Y", "1b", 0.5, 0.5, 0.2555], ["Zn", "2c", 0.5, 0, 0.6294], ["As", "1a", 0, 0, 0.456], ["As", "1b", 0.5, 0.5, 0.8042], ["O", "2c", 0.5, 0, 0.1415]], "relaxed_in": "r²SCAN", "starting_structure": "a calculated one from the Open Quantum Materials Database"}, "ground_state": {"method": "r²SCAN", "program": "our DFT code", "energy_above_hull_meV_per_atom": 10, "magnetic_order": "none"}, "notes_on_the_results": {"notes": ["Charges from +3 to −3 were calculated, in a supercell of 64 atoms whose images lie 11.4 Å apart. There, at one mean-value k-point, away from Γ, VASP relaxed 18 defect structures with PBEsol, and then, with r²SCAN, the best at each charge that the defect held. A relaxation stops, often at its first step in the second functional, once it is predicted to gain under 4 meV more in the first or 8 meV in the second, and that gain is counted. One that runs out of steps may have up to 50 meV left. The size correction (after Kumagai and Oba) uses a static permittivity of 19 to 28 by axis. Of two sites it is on the one that is lowest at a charge of +3, by 0.18 eV in PBEsol. Its other charges were started only there, and on another site its levels may differ.", "Aligned by the mean electrostatic potential, HSE06's valence-band top lies 0.22 eV below r²SCAN's, and its conduction-band bottom 0.21 eV above r²SCAN's, whose gap is 1.14 eV with the supercell's settings. Unless it is said below, a deep level stays put while those edges move, so its depth changes by that edge's shift.", "At a charge of +1, its 4 nearest Zn (at first 2.54 Å away) move about 0.15 Å inwards. At a charge of 0, with one unpaired electron and 33% of the atoms' spin on two Zn, its 4 nearest Zn (at first 2.54 Å away) move about 0.25 Å inwards. At a charge of −1, its 4 nearest Zn (at first 2.54 Å away) move about 0.4 Å inwards. At a charge of −2, with one unpaired electron and 57% of the atoms' spin on three Zn and three As, one Zn atom nearby moves 1.9 Å towards the site, and then has 3 Zn at 2.50 to 2.67 Å and 2 Y at 3.08 Å. At a charge of −3, one Zn atom nearby moves 2.0 Å, into the empty site, and then has 3 Zn at 2.43 to 2.55 Å and 2 Y at 3.05 Å.", "These energies put the crystal 10 meV per atom above its competing phases of other formulas, which is within the functional's error, so it is taken as level with them, which narrows the chemical potentials' range or fixes them.", "At a charge of 0 the defect can capture a hole from the valence-band top, which frees 1.10 eV. The atoms then move, by 3.7 amu^½ Å in mass-weighted distance, and give 0.31 eV to phonons, so the emission peaks at 0.80 eV. Of that relaxation, 0.10 eV is the correction for the cell's size, mostly for the ions' polarisation beyond it. The motion and its forces are only those within the cell. By the forces that set off that motion, the phonons' mean energy is 19 meV, and so the Huang–Rhys factor is 16. That makes the band 0.18 eV wide at half its height in the cold, and 0.30 eV at 300 K. The two states' parabolas cross 0.52 eV up, which is the classical barrier to capture without light. Any error in HSE06's gap passes into these energies. Stiff modes rule the phonons' mean energy, so the Huang–Rhys factor is a lower bound. In our tests in GaN, this method's emission peaks were 0.15 to 0.9 eV too low.", "That near the conduction-band bottom, and at so high a charge, (−2/−3) may not lie in the gap at all, given the error of the correction for the cell's size.", "The charges 0, −1 and −2 are stable by 0.07 eV at most, which is within this method's error, so they may not all be stable. At a charge of −3 it has in effect become Zn on As's site beside a vacancy of Zn. No barrier to that change was calculated, so a plain vacancy may persist, with other levels. Only the nearest neighbours are listed, so longer bonds may be left out."]}, "run_times": {"this_property": ["Our DFT code, r²SCAN single point (8 atoms, 64 k-points): 22 s on 4 vCPUs (Intel Xeon).", "Our DFT code, HSE06 single point with band energies (8 atoms, 147 k-points, bands at 1 k-point): 1.8 min on 16 vCPUs (Intel Xeon).", "Our DFT code, r²SCAN single point with band energies (8 atoms, 128 k-points, bands at 4 k-points): 14 s on 4 vCPUs (Intel Xeon).", "Our DFT code, r²SCAN DFPT Γ-point phonons, permittivity and Born charges with their ground state (8 atoms, 144 k-points, 486-point k-mesh for the density and further k-points of its own for the field's response): 90 s on 16 vCPUs (Intel Xeon).", "pydefect, finite-size charge corrections, 21 runs: 1 to 3 s each on 4 vCPUs, summing to 44 s.", "Its runs, timed or not, include those on the perfect crystal, and any on an element, but not those behind its hull of competing phases."]}}